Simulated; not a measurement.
{"formula": "Li2GeO3", "space_group": "Cmc2_1", "property": "the electronic and static permittivities, Born charges and optical vibrations at Γ", "method": {"name": "the dielectric response, starting from the crystal as relaxed in r²SCANh", "program": "our DFT code", "run_in": "r²SCANh", "as_run": ["Our DFT code calculated the response to a field and the vibrations at Γ by perturbation theory in r²SCANh, for the relaxed crystal. The force constants come from a coarser k-mesh than usual, and are corrected by the change that r²SCAN shows between the two."], "by_quantity": ["birefringence: r²SCANh, of the electrons alone, at long wavelengths; in size", "refractive index: r²SCANh, of the electrons alone, at long wavelengths"], "in_general": "Perturbation theory gives the electronic permittivity and, except in most magnets, the Born charges. Where it can't take the ground state's functional, another stands in. Harmonic vibrations give the ions' part. Against measurements, r²SCAN's electronic permittivity was typically 5% off (HSE06's 2%), at worst 31% high or 66% low, and the top frequency 3%. Across 120 crystals, r²SCAN's static permittivity was typically 4% off below 20, and 21% above. Our DFT code gives the electrons' response and force constants. A repeat uses VASP. Our own scripts take slopes where runs give only forces or Berry phases, impose symmetry and sum rules, find the modes, and apply Gonze and Lee's formulas."}, "notes": ["Our DFT code calculated the response to a field and the vibrations at Γ by perturbation theory in r²SCANh, for the relaxed crystal. The force constants come from a coarser k-mesh than usual, and are corrected by the change that r²SCAN shows between the two."], "values": {"electronic_permittivity": 2.78, "static_permittivity": 6.3, "refractive_index": 1.668, "birefringence": 0.032, "lowest_optical_vibration_at_Γ_in_cm⁻¹": 158, "highest_vibration_at_Γ_without_the_longitudinal_shift_in_cm⁻¹": 825, "highest_vibration_at_Γ_with_the_longitudinal_shift_in_cm⁻¹": 919}, "structure": {"cell": {"a": 9.563, "b": 5.435, "c": 4.835}, "sites": [["Li", "8b", 0.1757, 0.158, 0], ["Ge", "4a", 0, 0.3209, 0.4915], ["O", "4a", 0, 0.3662, 0.8619], ["O", "8b", 0.153, 0.1815, 0.3977]], "relaxed_in": "r²SCANh", "starting_structure": "a measured one from the Crystallography Open Database"}, "notes_on_the_results": {"notes": ["Electronic permittivity ε∞, with the ions held: 2.75 along a, 2.74 along b and 2.85 along c, with a mean of 2.78. Well below the gap and above the vibrations, the mean gives a refractive index of 1.668, and the birefringence is 0.032.", "Born charges in e, as means over directions: Li +1.04, Ge +3.07 (principal values +2.80, +3.04 and +3.36), O1 −1.84 (principal values −2.74, −1.58 and −1.20), O2 −1.65 (principal values −2.01, −1.48 and −1.45). For a shift and a field along c they are +1.02, +3.36, −2.40 and −1.50.", "Static permittivity, with the ions free and the cell held: 5.68 along a, 5.89 along b and 7.32 along c, with a mean of 6.30. Of the 3.52 that the ions add to the mean, 0.62 comes from the vibration at 349 cm⁻¹ (kinetic energy 70% Li, 18% O and 12% Ge), 0.36 from that at 441 cm⁻¹ (75% Li and 24% O) and 0.35 from that at 370 cm⁻¹ (87% Li and 11% O). The polar vibrations' mean frequency, weighted by what each adds and taken over inverse squares, is 420 cm⁻¹. That leaves out those under 270 cm⁻¹, which together add only 0.09.", "Optical vibrations at Γ, without the longitudinal shift, run from 158 to 825 cm⁻¹, and number 33. The lowest one's kinetic energy is 62% Ge and 32% O, and the highest one's 91% O. With the field that a long polar wave brings, the highest frequency in any direction is 919 cm⁻¹, and that vibration's kinetic energy is 75% O and 19% Ge."]}, "run_times": {"this_calculation": ["Our DFT code, r²SCANh DFPT Γ-point phonons with their ground state (12 atoms, 36 k-points): 6.1 min on 16 vCPUs (AMD EPYC).", "Our DFT code, r²SCAN DFPT Γ-point phonons with their ground state (12 atoms, 36 k-points): 2.8 min on 4 vCPUs (Intel Xeon).", "Our DFT code, r²SCAN DFPT Γ-point phonons with their ground state (12 atoms, 96 k-points): 1.7 min on 16 vCPUs (AMD EPYC).", "Our DFT code, r²SCANh single point (12 atoms, 3×3×3 k-mesh): 8 s on 16 vCPUs (Intel Xeon).", "Our DFT code, r²SCANh DFPT permittivity and Born charges with their ground state, 2 runs (12 atoms): 73 s (3×3×3 k-mesh) and 7.9 min (90 k-points) on 16 vCPUs.", "Together these used 4.7 vCPU-hours."]}}